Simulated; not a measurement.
{"formula": "Ti13S24", "space_group": "P-1", "property": "electric field gradients and quadrupole couplings", "method": {"name": "r²SCAN", "program": "dft", "known_error": "In our tests on 74 crystals, 83 quadrupole couplings of various elements lay typically 10% from the measured ones, and within 25% four times in five, though small ones can be far off."}, "notes": ["The gradients are for atoms at rest. Vzz is the tensor's principal value of largest size. A coupling is the size of eQVzz/h, for the isotope's tabulated quadrupole moment Q (Stone, IAEA, INDC(NDS)-0833, 2021). A site's number counts its element's sites in the structure's order."], "caution": "Some of these results are doubtful; see the notes after them.", "values": {"sites": {"Ti1": {"Vzz_1e21_V_per_m2": -5.34, "asymmetry": 0.02, "Vzz_axis": "at 52° to its shortest bond (to S)", "isotope": "49Ti", "quadrupole_coupling_size_MHz": 31.9, "highest_NQR_line_MHz": 6.83}, "Ti2": {"Vzz_1e21_V_per_m2": 2.96, "asymmetry": 0.94, "Vzz_axis": "towards a neighbouring S", "isotope": "49Ti", "quadrupole_coupling_size_MHz": 17.7, "highest_NQR_line_MHz": 3.43}, "Ti3": {"Vzz_1e21_V_per_m2": 2.92, "asymmetry": 0.81, "Vzz_axis": "towards a neighbouring S", "isotope": "49Ti", "quadrupole_coupling_size_MHz": 17.4, "highest_NQR_line_MHz": 3.47}, "Ti4": {"Vzz_1e21_V_per_m2": -2.22, "asymmetry": 0.59, "Vzz_axis": "at 71° to its shortest bond (to S)", "isotope": "49Ti", "quadrupole_coupling_size_MHz": 13.2, "highest_NQR_line_MHz": 2.73}, "Ti5": {"Vzz_1e21_V_per_m2": -2.28, "asymmetry": 0.76, "Vzz_axis": "at 74° to its shortest bond (to S)", "isotope": "49Ti", "quadrupole_coupling_size_MHz": 13.6, "highest_NQR_line_MHz": 2.74}, "Ti6": {"Vzz_1e21_V_per_m2": -2.18, "asymmetry": 0.88, "Vzz_axis": "at 75° to its shortest bond (to S)", "isotope": "49Ti", "quadrupole_coupling_size_MHz": 13.0, "highest_NQR_line_MHz": 2.56}, "Ti7": {"Vzz_1e21_V_per_m2": -3.62, "asymmetry": 0.03, "Vzz_axis": "at 54° to its shortest bond (to S)", "isotope": "49Ti", "quadrupole_coupling_size_MHz": 21.6, "highest_NQR_line_MHz": 4.63}, "Ti8": {"Vzz_1e21_V_per_m2": -2.04, "asymmetry": 0.89, "Vzz_axis": "at 75° to its shortest bond (to S)", "isotope": "49Ti", "quadrupole_coupling_size_MHz": 12.2, "highest_NQR_line_MHz": 2.39}, "S1": {"Vzz_1e21_V_per_m2": -1.43, "asymmetry": 0.27, "isotope": "33S", "quadrupole_coupling_size_MHz": 2.4, "highest_NQR_line_MHz": 1.22}, "S2": {"Vzz_1e21_V_per_m2": -1.36, "asymmetry": 0.5, "isotope": "33S", "quadrupole_coupling_size_MHz": 2.28, "highest_NQR_line_MHz": 1.19}, "S3": {"Vzz_1e21_V_per_m2": 1.77, "asymmetry": 0.17, "isotope": "33S", "quadrupole_coupling_size_MHz": 2.96, "highest_NQR_line_MHz": 1.49}, "S4": {"Vzz_1e21_V_per_m2": 1.8, "asymmetry": 0.05, "isotope": "33S", "quadrupole_coupling_size_MHz": 3.02, "highest_NQR_line_MHz": 1.51}, "S5": {"Vzz_1e21_V_per_m2": 1.7, "asymmetry": 0.27, "isotope": "33S", "quadrupole_coupling_size_MHz": 2.85, "highest_NQR_line_MHz": 1.44}, "S6": {"Vzz_1e21_V_per_m2": -1.4, "asymmetry": 0.65, "isotope": "33S", "quadrupole_coupling_size_MHz": 2.36, "highest_NQR_line_MHz": 1.26}, "S7": {"Vzz_1e21_V_per_m2": -1.21, "asymmetry": 0.4, "isotope": "33S", "quadrupole_coupling_size_MHz": 2.04, "highest_NQR_line_MHz": 1.04}, "S8": {"Vzz_1e21_V_per_m2": -1.14, "asymmetry": 0.69, "isotope": "33S", "quadrupole_coupling_size_MHz": 1.91, "highest_NQR_line_MHz": 1.03}, "S9": {"Vzz_1e21_V_per_m2": -1.2, "asymmetry": 0.54, "isotope": "33S", "quadrupole_coupling_size_MHz": 2.01, "highest_NQR_line_MHz": 1.05}, "S10": {"Vzz_1e21_V_per_m2": -1.15, "asymmetry": 0.84, "isotope": "33S", "quadrupole_coupling_size_MHz": 1.92, "highest_NQR_line_MHz": 1.07}, "S11": {"Vzz_1e21_V_per_m2": -1.32, "asymmetry": 0.7, "isotope": "33S", "quadrupole_coupling_size_MHz": 2.22, "highest_NQR_line_MHz": 1.2}, "S12": {"Vzz_1e21_V_per_m2": -1.08, "asymmetry": 0.84, "isotope": "33S", "quadrupole_coupling_size_MHz": 1.8, "highest_NQR_line_MHz": 1.0}}}, "structure": {"cell": {"a": 9.003, "b": 9.011, "c": 10.272, "alpha": 67.66, "beta": 67.59, "gamma": 82.44}, "sites": [["Ti", "1a", 0, 0, 0], ["Ti", "1c", 0, 0.5, 0], ["Ti", "1d", 0.5, 0, 0], ["Ti", "2i", 0.0046, 0.5016, 0.6599], ["Ti", "2i", 0.2456, 0.2594, 0.1679], ["Ti", "2i", 0.2492, 0.2555, 0.4963], ["Ti", "2i", 0.253, 0.2503, 0.8319], ["Ti", "2i", 0.4898, 0.0057, 0.333], ["S", "2i", 0.0383, 0.701, 0.7533], ["S", "2i", 0.039, 0.7043, 0.4187], ["S", "2i", 0.0421, 0.7084, 0.0834], ["S", "2i", 0.2079, 0.0415, 0.0841], ["S", "2i", 0.2083, 0.0414, 0.7502], ["S", "2i", 0.21, 0.0488, 0.4133], ["S", "2i", 0.2861, 0.4566, 0.2533], ["S", "2i", 0.287, 0.4542, 0.9191], ["S", "2i", 0.2888, 0.454, 0.5858], ["S", "2i", 0.4632, 0.7971, 0.2468], ["S", "2i", 0.4668, 0.7967, 0.9134], ["S", "2i", 0.4675, 0.7983, 0.5767]], "relaxed_in": "r²SCAN", "starting_structure": "a calculated one from the Materials Project"}, "ground_state": {"method": "r²SCAN", "program": "dft", "energy_above_hull_meV_per_atom": 0, "magnetic_order": "none"}, "notes_on_the_results": {"notes": ["At S1, S2, S3, S4, S5, S6, S7, S8, S9, S10, S11 and S12, a coarser mesh of k-points may change the gradient by up to a quarter, or by 0.04 × 10²¹ V/m² where it is small.", "Where the asymmetry is near 1, Vzz's sign and axis say little."]}, "run_times": {"this_property": ["r²SCAN single point with electric field gradients, 2 runs (37 atoms): 45 s (96 k-points) and 74 s (175 k-points) on 16 vCPUs (AMD EPYC)."]}}